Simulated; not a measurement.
{"formula": "Ge2SiS4", "space_group": "P2_1/c", "property": "point defect", "of": {"defect": "Al on Si's site"}, "method": {"name": "r²SCAN+rVV10 supercell at one k-point, searched from several starting structures in PBEsol, corrected for its size, and set against HSE06's band edges", "program": "VASP 6.6.1, with our DFT code for the band edges and the permittivity, and pydefect 0.10.1 for the correction", "known_error": "Twenty-four acceptors' levels were 0.26 eV from measured ones on average, and mostly too deep, and localised holes were up to 0.8 eV too deep; formation energies were 0.5 eV off for Schottky and Frenkel pairs, nearly all in halides, and a like calculation of neutral oxygen vacancies was 0.8 eV off."}, "notes": ["Charges from +1 to −1 were calculated, in a supercell of 56 atoms whose images lie 10.9 Å apart. There, at one mean-value k-point, away from Γ, VASP relaxed nine defect structures with PBEsol, and then, with r²SCAN+rVV10, the best at each charge that the defect held. A relaxation stops, often at its first step in the second functional, once it is predicted to gain under 4 meV more in the first or 8 meV in the second, and that gain is counted. One that runs out of steps may have up to 50 meV left. The size correction (after Kumagai and Oba) uses a static permittivity of 11.1 to 12.5 by axis.", "The remaining notes are on the crystal's structure and ground state.", "The gap in r²SCAN+rVV10 is typically 20 to 30% too narrow, by our tests."], "caution": "Some of these results are doubtful; see the notes after them.", "values": {"host_band_gap_eV": 3.04, "stable_charges": [1, 0, -1], "transition_levels": [{"charges": "+1/0", "above_valence_band_eV": null, "below_conduction_band_eV": null}, {"charges": "0/-1", "above_valence_band_eV": 0.68, "below_conduction_band_eV": 2.37, "kind": "hole localised at the defect"}], "formation_energy_with_fermi_level_at_valence_band_top_eV": {"+1": 0.92, "0": 1.04, "-1": 1.72}, "formation_energy_with_fermi_level_in_mid_gap_eV": 0.19, "growth_for_these_energies": {"favours_the_defect": "most", "chemical_potentials_from_elements_at_0_K_eV": {"Al": -2.25, "Si": -1.06}, "in_equilibrium_with": ["the phases into which the crystal would decompose, in its place", "elemental Ge", "solid GeSiS₄ from Alexandria", "solid Al₂S₃ from the Materials Project", "solid GeS₂ from the Materials Project"]}, "unpaired_electrons": {"+1": 0, "0": 1, "-1": 0}}, "structure": {"cell": {"a": 8.015, "b": 8.38, "c": 10.923, "beta": 117.37}, "sites": [["Ge", "4e", 0.0347, 0.1679, 0.2803], ["Ge", "4e", 0.4754, 0.747, 0.9026], ["Si", "4e", 0.1997, 0.7179, 0.5298], ["S", "4e", 0.0659, 0.1902, 0.6043], ["S", "4e", 0.1939, 0.6237, 0.7101], ["S", "4e", 0.2487, 0.5411, 0.4064], ["S", "4e", 0.4319, 0.6296, 0.0857]], "relaxed_in": "r²SCAN+rVV10", "starting_structure": "a guess, made by putting other elements into another crystal's structure, and relaxing or resizing it with learned potentials"}, "ground_state": {"method": "r²SCAN+rVV10", "program": "our DFT code", "energy_above_hull_meV_per_atom": 56, "magnetic_order": "none"}, "notes_on_the_results": {"notes": ["Aligned by the mean electrostatic potential, HSE06's valence-band top lies 0.28 eV below r²SCAN+rVV10's, and its conduction-band bottom 0.27 eV above r²SCAN+rVV10's, whose gap is 2.49 eV with the supercell's settings. Unless it is said below, a deep level stays put while those edges move, so its depth changes by that edge's shift.", "The level (+1/0) isn't settled, since if the localised hole comes out too deep, it comes out too near the valence band. The crossing (+1/−1) doesn't depend on that, and lies 0.40 eV above the valence-band top. At the level (0/−1) the hole is localised on and around one Ge (one with 3 S neighbours). Its energy is taken from the orbital that it empties, in the distorted cell with that orbital filled, since r²SCAN would spread it out, and moves with the valence-band top from r²SCAN to HSE06. In our tests holes that spread this far over their neighbours came out 0.2 to 0.3 eV too deep in a cell of the usual size.", "At a charge of −1, it has 4 S at 2.20 to 2.26 Å, where Si had 4 S at 2.10 to 2.16 Å, and one Ge atom has moved 0.7 Å towards the defect's site. At a charge of +1, it has 4 S at 2.16 to 2.30 Å, where Si had 4 S at 2.10 to 2.16 Å, and lies 0.7 Å off the site, and one S atom has moved 0.9 Å off its site, and two S have formed a bond of 2.14 Å. At a charge of 0 the defect has the localised hole. 41% of its orbital is on one Ge, with 42% in all on three S nearby. The Ge's 3 bonds to S, of 2.33 to 2.60 Å, shorten by between 0.10 and 0.24 Å. The Ge moves 0.35 Å relative to those neighbours. Another bond of 2.52 Å, between one Ge and one S, lengthens by 0.18 Å.", "These energies put the crystal 56 meV per atom above its competing phases of other formulas, so it is taken as level with them, which narrows the chemical potentials' range or fixes them.", "The following capture's numbers are only for information, and aren't settled, since the carrier is loosely trapped, and in GaN such a one's emission came out 0.8 eV too low. At a charge of 0 the defect can capture an electron from the conduction-band bottom, which frees 2.37 eV. The atoms then move, by 6.4 amu^½ Å in mass-weighted distance, and give 0.75 eV to phonons, so the emission peaks at 1.61 eV. Of that relaxation, 0.16 eV is the correction for the cell's size, mostly for the ions' polarisation beyond it. The motion and its forces are only those within the cell. By the forces that set off that motion, the phonons' mean energy is 32 meV, and so the Huang–Rhys factor is 24. That makes the band 0.36 eV wide at half its height in the cold, and 0.49 eV at 300 K. The two states' parabolas cross 0.86 eV up, which is the classical barrier to capture without light. Any error in HSE06's gap passes into these energies.", "These numbers aren't settled, and are only for information. Counted from the valence-band top, the runs put the level (+1/0) at 0.12 eV.", "With the Fermi level less than 1.33 eV below the conduction-band bottom its energy is below zero, so it would form until it had pushed the Fermi level back. No growth is in equilibrium with so unstable a crystal. Its own atoms' chemical potentials are on average 0.06 eV higher than those that are used, and one element's may be many times that, which would shift the formation energies, but not the levels.", "The charge 0 is stable by only 0.28 eV, which is within this method's error, so it may not be stable at all. This Al has no valence electron left to give once the defect's charge is −1, so at +1 the further holes are on the host's atoms. Only the nearest neighbours are listed, so longer bonds may be left out. HSE06 often makes so wide a gap too narrow, by a few tenths of an eV or, in the widest, by over 2 eV, so levels may lie further from one edge or both than is given, and one just inside the true gap may be missed. The edges' error also passes into the formation energies of charged states, and of those with a shallow or localised carrier."]}, "run_times": {"this_property": ["Our DFT code, r²SCAN single point (28 atoms, 16 k-points): 12 s on 4 vCPUs (AMD EPYC).", "Our DFT code, r²SCAN single point (28 atoms, 60 k-points): 12 s on 16 vCPUs (AMD EPYC).", "Our DFT code, r²SCAN single point with band energies, 3 runs (28 atoms, 16 k-points): from 14 s (bands at 34 k-points) to 20 s (bands at 50 k-points) on 16 vCPUs (AMD EPYC), summing to 51 s.", "Our DFT code, HSE06 single point with band energies (28 atoms, 20 k-points, bands at 3 k-points): 3.9 min on 32 vCPUs (AMD EPYC).", "Our DFT code, r²SCAN single point with band energies (28 atoms, 30 k-points, bands at 4 k-points): 8 s on 16 vCPUs (AMD EPYC).", "Our DFT code, r²SCAN DFPT Γ-point phonons, permittivity and Born charges with their ground state (28 atoms, 24 k-points, further k-points of its own for the field's response): 1.9 min on 16 vCPUs (AMD EPYC).", "pydefect, finite-size charge corrections, 14 runs: 2 to 3 s each on 4 vCPUs (AMD EPYC), summing to 30 s.", "Its runs, timed or not, include those on the perfect crystal, and any on an element, but not those behind its hull of competing phases."]}}